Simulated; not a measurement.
{"formula": "MgS", "space_group": "P6_3mc", "property": "electronic permittivity and Born charges", "method": {"name": "HSE06 perturbation theory, with the ions held, on the structure from r²SCAN", "program": "dft", "known_error": "In our tests of HSE06 on 19 crystals without moments, the electronic permittivity was typically 2% from the measured one, and at worst 35% too low."}, "notes": ["The indices and the reflectance, at normal incidence, hold well below the gap and above the vibrations, and the polarisability is by Clausius and Mossotti's relation. A single permittivity is a mean over directions, and the single index and the reflectance follow from the mean electronic permittivity. The principal indices are listed lowest first, and the birefringence is their spread.", "Tensors have x along a and y in the plane of a and b, and a Born tensor is that of the atom at its site's listed position, with a row for each direction of the field.", "The structure's stability wasn't tested in HSE06.", "The remaining notes are on the crystal's structure and ground state.", "The gap in r²SCAN is typically 20 to 30% too narrow, by our tests."], "values": {"electronic_permittivity": 3.74, "refractive_index": 1.93, "principal_refractive_indices": [1.926, 1.926, 1.949], "birefringence": 0.023, "reflectance_below_the_gap": 0.101, "electronic_polarisability_Å3_per_formula_unit": 5.17, "electronic_permittivity_tensor": [[3.71, 0, 0], [0, 3.71, 0], [0, 0, 3.8]], "born_charges_e": [{"site": "Mg", "mean": 1.92, "tensor": [[1.9, 0, 0], [0, 1.9, 0], [0, 0, 1.96]]}, {"site": "S", "mean": -1.92, "tensor": [[-1.9, 0, 0], [0, -1.9, 0], [0, 0, -1.96]]}]}, "measured": ["Measured on MgS (rock-salt, Fm-3m): electronic permittivity 5.11.", "Measured on MgS (rock salt, Fm-3m): electronic permittivity 5.1.", "Measured on MgS (Fm-3m): refractive index 2.271 (at 589 nm, 298 K)."], "structure": {"cell": {"a": 4.029, "c": 6.455}, "sites": [["Mg", "2b", "1/3", "2/3", 0], ["S", "2b", "1/3", "2/3", 0.3806]], "relaxed_in": "r²SCAN", "starting_structure": "a calculated one from the Open Quantum Materials Database"}, "ground_state": {"method": "r²SCAN", "program": "dft", "energy_above_hull_meV_per_atom": 23, "magnetic_order": "none"}, "notes_on_the_results": {"notes": ["The remaining notes are on the crystal's structure and ground state.", "The crystal lies 23 meV per atom above another structure of this formula, a measured one (COD 9008672) in space group Fm-3m."]}, "run_times": {"this_property": ["HSE06 single point (4 atoms, 48 k-points): 7 s on 16 vCPUs (Intel Xeon).", "HSE06 DFPT permittivity and Born charges with their ground state (4 atoms, 48 k-points, further k-points of its own for the field's response): 22 s on 16 vCPUs (Intel Xeon).", "Together these used 7.7 vCPU-minutes."]}}